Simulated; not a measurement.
{"formula": "MnFe3Sn2(PO4)6", "space_group": "R3", "property": "Bader charges", "method": {"name": "r²SCAN+U (U = 1.7 eV on Mn and 2.5 eV on Fe), with Bader's analysis of the density", "program": "our DFT code", "known_error": "In our tests on over 100 crystals, our DFT code's and VASP's mean charges of an element differed by 0.01 e in the median, and by about 0.3 e at most, in perchlorates, where our DFT code's match a calculation with all the electrons."}, "notes": ["Sites are numbered by element in the order of the structure's list, and are given only where an element's atoms differ by 0.05 e or more.", "A Bader charge is not an oxidation state: in a salt it's usually smaller, and in an alloy it also counts how the atoms share the space.", "Our own script averages the atoms' charges, and gives any maximum of the density on a bond between two like atoms of a non-metal or metalloid to those atoms.", "The values leave out spin–orbit coupling.", "The remaining notes are on the crystal's structure and ground state.", "In our tests on oxides, the gap in r²SCAN with a U missed measured ones by 0.5 eV on average, and was about as often too wide as too narrow.", "r²SCAN+U can choose the wrong magnetic order, or give one to a crystal that really has none."], "values": {"mean_charges_e": {"Mn": 1.61, "Fe": 1.87, "Sn": 2.69, "P": 3.89, "O": -1.5}, "charges_of_unlike_sites_e": {"Fe1": 2.03, "Fe2": 2.02, "Fe3": 1.57, "Sn1": 2.65, "Sn2": 2.72, "O1": -1.49, "O2": -1.53, "O3": -1.5, "O4": -1.46, "O5": -1.54, "O6": -1.49, "O7": -1.46, "O8": -1.5}, "mean_basin_volumes_Å3": {"Mn": 10.3, "Fe": 8.5, "Sn": 10.9, "P": 2.8, "O": 15.1}}, "structure": {"cell": {"a": 8.715, "c": 20.183}, "sites": [["Mn", "3a", 0, 0, 0.0032], ["Fe", "3a", 0, 0, 0.1959], ["Fe", "3a", 0, 0, 0.5026], ["Fe", "3a", 0, 0, 0.6955], ["Sn", "3a", 0, 0, 0.3492], ["Sn", "3a", 0, 0, 0.8482], ["P", "9b", 0.0278, 0.3633, 0.7636], ["P", "9b", 0.0317, 0.6689, 0.2665], ["O", "9b", 0.0179, 0.2049, 0.1555], ["O", "9b", 0.0045, 0.7841, 0.6641], ["O", "9b", 0.0036, 0.1768, 0.7788], ["O", "9b", 0.0001, 0.8325, 0.2738], ["O", "9b", 0.1108, 0.4413, 0.6985], ["O", "9b", 0.147, 0.6897, 0.2071], ["O", "9b", 0.1659, 0.5005, 0.0912], ["O", "9b", 0.16, 0.6721, 0.5841]], "relaxed_in": "r²SCAN+U (U = 1.7 eV on Mn and 2.5 eV on Fe)", "starting_structure": "a calculated one from the Materials Project"}, "ground_state": {"method": "r²SCAN+U", "program": "our DFT code", "energy_above_hull_meV_per_atom": 88, "magnetic_order": "ferrimagnetic"}, "run_times": {"this_property": ["Our DFT code, r²SCAN+U single point with Bader charges (36 atoms, 108 k-points, spin-polarised): 86 s on 16 vCPUs (AMD EPYC)."]}}